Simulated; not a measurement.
{"formula": "CaIr2GeSi", "space_group": "I4mm", "property": "optical response and colour of a metal", "method": {"name": "r²SCAN", "program": "dft", "known_error": "In our tests on 21 metals, its reflectance near 633 nm missed the measured one by 4 percentage points in the median, but by 19 to 28 in copper, TiN and AuAl₂, and in an earlier test by 38 in VN."}, "notes": ["The spectrum is that of independent particles, without local fields or spin–orbit coupling. The free electrons' damping isn't calculated, but taken as 0.1 eV. The transitions between bands are smeared by 0.1 eV, and their lifetimes, which would smooth peaks and dips, are left out.", "A reflectance is a flat surface's at normal incidence, and the colour is that of its mirror reflection in daylight. They and ε are means over polarisations. The film is free-standing and has that mean ε, and the sunlight is AM1.5G. The sphere is far smaller than the wavelength, and a value for a range is a mean over photon energy. The dip is the lowest clear local minimum from 390 to 750 nm, and its place is only rough.", "The lowest plasmon is taken as the first energy at which ε₁ rises through zero with an ε₂ under 2, or under 5 if that zero is sharp. The strongest peak of energy loss can lie far higher. Over 8 eV ε₁ often grazes zero, so the plasmon can be many eV wide, and another zero could have counted. Its energy hasn't been tested against measurement."], "structure": {"cell": {"a": 4.12, "c": 10.174}, "sites": [["Ca", "2a", 0, 0, 0], ["Ir", "4b", 0, 0.5, 0.2449], ["Ge", "2a", 0, 0, 0.3794], ["Si", "2a", 0, 0, 0.6305]], "relaxed_in": "r²SCAN", "starting_structure": "a guess, made by putting other elements into another crystal's structure, and relaxing or resizing it with learned potentials"}, "values": {"unscreened_plasma_energy_of_free_electrons_eV": 4.41, "least_unscreened_plasma_energy_over_polarisations_eV": 4.02, "polarisation_of_plasmon_and_onset": "along c", "lowest_plasmon_eV": 16.6, "interband_onset_eV": null, "reflectance_percent": {"450 nm": 37, "550 nm": 44, "633 nm": 46, "650 nm": 48}, "permittivity_at_633_nm": {"ε1": 3.7, "ε2": 15}, "dip_in_reflectance": {"wavelength_nm": 430, "reflectance_percent": 32}, "interband_ε2": {"0.5 eV": 11, "0.75 eV": 13, "1 eV": 19, "1.25 eV": 18, "1.5 eV": 14, "2 eV": 14, "3 eV": 8.8, "5 eV": 7.5}, "colour_CIELAB": {"L*": 72, "a*": -4, "b*": 8, "C*": 9}, "sunlight_absorbed_by_an_opaque_piece_percent": 50, "daylight_through_a_10_nm_film_percent": 30, "width_of_hyperbolic_range_eV": 0.0, "absorption_of_a_small_sphere_in_water_um2_per_um3": {"400 to 700 nm": 18, "700 to 1350 nm": 6.6}, "mean_interband_ε2_from_800_to_2500_nm": 16}, "ground_state": {"method": "r²SCAN", "program": "dft", "energy_above_hull_meV_per_atom": 0, "magnetic_order": "none"}, "notes_on_the_results": {"notes": ["The free electrons' plasma energy is 4.41 eV (4.0 across c and 5.1 along c). The plasmon is given for light polarised along c, where the crystal conducts best. That polarisation's ε₁ first rises through zero at 2.05 eV, but with an ε₂ of 6.2 that is too damped to count as a plasmon. The lowest zero that is sharp, or has little loss, is the plasmon at 16.60 eV.", "Up to 8 eV, the mean ε₂ of the transitions between bands has local peaks of 21 at 1.1 eV and 11 at 3.6 eV. For light polarised along c, the ε₂ of the transitions between bands is already over 1 at 0.3 eV, the lowest energy that is looked at, so no onset is given. A clear window, in which it stays under 1 just above the plasmon, is looked for only where the plasmon lies under 5 eV.", "At 633 nm, by axis, ε is 6.3 + 19i across c and −1.4 + 6.5i along c. Depending on the polarisation, it reflects 49% across c and 41% along c, a contrast of 8 points.", "Between 0.5 and 5 eV, a small sphere of it in water absorbs with its most prominent peak at 2.76 eV, where its cross-section for each volume is 26 μm² per μm³ and ε is 1.2 + 5.7i for the polarisation that absorbs most. By 5 eV that cross-section has risen further, to 53. The sphere's plasmon needs ε₁ near −3.5 and a small ε₂.", "From 0.76 eV to 2.05 eV, ε₁ is negative for one polarisation and positive for another, and that is the widest of several such stretches. But to count as hyperbolic it has to be larger in size than ε₂ in both, and no such range is 0.05 eV wide. Within that stretch it comes nearest at 1.24 eV, where ε is 11 + 18i across c and −22 + 22i along c."]}, "run_times": {"this_property": ["r²SCAN single point with independent-particle optics (5 atoms, 864 k-points, 42 empty bands, k·p interpolation between the k-points): 7.4 min on 4 vCPUs (AMD EPYC)."]}}